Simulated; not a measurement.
{"formula": "ZrOTe", "space_group": "P4/nmm", "property": "point defect", "of": {"defect": "F on Te's site"}, "method": {"name": "HSE06 supercell at one k-point, with the atoms held where r²SCAN+rVV10 left them after a search in PBEsol, and corrected for its size", "program": "VASP 6.6.1, with our DFT code for the band gap and the permittivities, and pydefect 0.10.1 for the correction"}, "notes": ["Charges from +1 to −1 were calculated, in a supercell of 48 atoms whose images lie 10.3 Å apart. There, at one mean-value k-point, away from Γ, VASP relaxed nine defect structures with PBEsol, and then, with r²SCAN+rVV10, the best at each charge that the defect held. A relaxation stops, often at its first step in the second functional, once it is predicted to gain under 4 meV more in the first or 8 meV in the second, and that gain is counted. One that runs out of steps may have up to 50 meV left. The size correction (after Kumagai and Oba) uses a static permittivity of 11 to 24 by axis.", "Only the nearest neighbours are listed, so longer bonds may be left out.", "A shallow level's depth isn't the hybrid's own, since the model takes its mass and permittivity from the study in r²SCAN.", "The remaining notes are on the crystal's structure and ground state.", "With spin–orbit coupling a gap in r²SCAN+rVV10 is usually too narrow, so it needn't be nearer the real one than the gap without."], "caution": "Some of these results are doubtful; see the notes after them.", "values": {"host_band_gap_eV": 1.29, "stable_charges": [1, 0], "further_charges_may_be_stable": true, "transition_levels": [{"charges": "+1/0", "above_valence_band_eV": 1.25, "below_conduction_band_eV": 0.04, "kind": "shallow donor"}]}, "structure": {"origin_choice": 2, "cell": {"a": 3.646, "c": 8.987}, "sites": [["Zr", "2c", 0.25, 0.25, 0.1334], ["O", "2a", 0.75, 0.25, 0], ["Te", "2c", 0.25, 0.25, 0.6818]], "relaxed_in": "r²SCAN+rVV10", "starting_structure": "a calculated one from the Alexandria database"}, "ground_state": {"method": "r²SCAN+rVV10", "program": "our DFT code", "energy_above_hull_meV_per_atom": 21, "magnetic_order": "none"}, "notes_on_the_results": {"notes": ["VASP then ran HSE06 on two of the defect's structures and on the perfect cell, with the atoms held. Those are the states that were stable in r²SCAN or might become so, and the hybrid hasn't tested any other charge. The valence-band top is the perfect cell's highest level, moved by r²SCAN's step from its k-point to the true top, and the gap of 1.3 eV is HSE06's by our DFT code. These values leave out spin–orbit coupling, which narrows the ground state's gap by 0.23 eV.", "As the Fermi level rises through the gap, the defect's charge goes from +1 to 0. (+1/0) is shallow: no deeper state of its electron was found, and a hydrogen-like model with a calculated band mass of 1.1 free-electron masses binds it by roughly 0.042 eV. No negative state was found to be stable in the gap.", "Counting from the valence-band top, the study from r²SCAN+rVV10's energies, in the same gap, has (+1/0) shallow, about 0.042 eV from the conduction-band bottom by a hydrogen-like model.", "At a charge of +1, it has 2 Zr at 2.26 Å, 4 O at 2.45 to 3.19 Å and 3 Te at 3.15 to 3.63 Å, where Te had 4 Zr at 3.07 Å, 4 O at 3.39 Å and 4 Te at 3.65 Å (of which 2 Zr are now 3.28 Å away and 1 Te is now 4.09 Å away), and lies 1.1 Å off the site.", "In HSE06 some of the charge is in a band at a charge of 0, so that state is left out.", "At a charge of −1 the extra electrons spread widely from each of the search's usual starting structures that settled in PBEsol, whose conduction band lies too low. So three distorted starting structures were relaxed again at a k-point where that band lies 0.21 eV higher. None gave a settled structure with those electrons localised in the gap. A DX centre isn't ruled out.", "These further numbers aren't settled. A state at a charge of 0 isn't counted, since some of the charge is in a band. If it is counted, then by HSE06's own states, at +1 and 0, (+1/0) lies 0.03 eV below the conduction-band bottom. The energy of so spread an electron depends on the cell. At its one k-point, the perfect crystal's lowest empty level lies 0.18 eV above the conduction-band bottom, and the electron gains up to 0.14 eV by exchange with itself.", "The remaining notes are on the crystal's structure and ground state.", "At its size, the gap in r²SCAN+rVV10 is typically 20 to 40% too narrow, by our tests, and can be under half the real one."], "on_the_method": {"known_error": "Twenty donors' levels were 0.13 eV from measured ones on average, but the eight deeper than 0.1 eV were 0.3 off and the worst 1.2."}}, "run_times": {"this_property": ["Our DFT code, r²SCAN single point, 2 runs (6 atoms): 6 s (100 k-points) and 6 s (294 k-points) on 4 vCPUs (AMD EPYC).", "Our DFT code, r²SCAN single point with band energies, 2 runs (6 atoms, 196 k-points): 7 s (bands at 17 k-points) and 11 s (bands at 123 k-points) on 4 vCPUs (AMD EPYC).", "Our DFT code, HSE06 single point with band energies (6 atoms, 128 k-points, bands at 2 k-points): 37 s on 16 vCPUs (Intel Xeon).", "Our DFT code, r²SCAN single point with band energies (6 atoms, 144 k-points, bands at 4 k-points): 7 s on 4 vCPUs (Intel Xeon).", "Our DFT code, r²SCAN DFPT Γ-point phonons, permittivity and Born charges with their ground state (6 atoms, 196 k-points, 1,176-point k-mesh for the density and further k-points of its own for the field's response): 56 s on 16 vCPUs (Intel Xeon).", "pydefect, finite-size charge corrections, 8 runs: 2 s each on 4 vCPUs, summing to 16 s.", "Its runs, timed or not, include those on the perfect crystal, and the semilocal search for the defect's structures."]}}